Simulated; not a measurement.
{"formula": "LaYCo2Ge4", "space_group": "Amm2", "property": "magnetic moments under pressure", "method": {"name": "r²SCAN, from cells of slightly less and more volume with the shape and atoms relaxed, at 0 K", "program": "dft", "known_error": "In our tests of r²SCAN on three strongly magnetic metals, the net moment's fall with pressure was within 12% of the measured one in two of them, but three times too small in YFe₂, and in 29 crystals whose d ln m/d ln V was 1 or more, another meta-GGA found no magnetic order in half, and typically differed by a factor of two in the rest."}, "notes": ["The remaining notes are on the crystal's structure and ground state.", "r²SCAN puts the magnetic metals Cr, Fe and Co too low in energy beside many of their compounds, so one that has been made can seem unstable, most of all where that element is among its competing phases."], "caution": "The crystal's structure or ground state is in some doubt; see the notes after the results.", "values": {"log_moment_slope_with_log_volume": 3.69, "hydrostatic_bulk_modulus_GPa": 102}, "structure": {"cell": {"a": 4.171, "b": 4.222, "c": 16.751}, "sites": [["La", "2a", 0, 0, 0], ["Y", "2b", 0.5, 0, 0.22], ["Co", "2a", 0, 0, 0.7908], ["Co", "2b", 0.5, 0, 0.4295], ["Ge", "2a", 0, 0, 0.3565], ["Ge", "2a", 0, 0, 0.6572], ["Ge", "2b", 0.5, 0, 0.5687], ["Ge", "2b", 0.5, 0, 0.856]], "relaxed_in": "r²SCAN", "starting_structure": "a calculated one from the Open Quantum Materials Database"}, "ground_state": {"method": "r²SCAN", "program": "dft", "energy_above_hull_meV_per_atom": 12, "magnetic_order": "antiferromagnetic"}, "notes_on_the_results": {"notes": ["With 2% less and more volume (steps of 0.02 in ln V), and the shape and atoms relaxed, in the same magnetic order, the pressure changes by +2.14 and −1.95 GPa, which is a bulk modulus of 102 GPa. Each 1% of volume changes a by 0.29%, b by 0.40% and c by 0.31%.", "The integral of the spin density's size, which is 0.19 μB per atom, changes by −7.83% when squeezed and by +6.93% when stretched, so d ln m/d ln V is 3.69.", "The remaining notes are on the crystal's structure and ground state.", "Only some starts reach its moments, and DFT often gives such a metal moments that the real one lacks, so this one's may not be real."]}, "run_times": {"this_property": ["r²SCAN relaxation in a fixed cell, 9 runs (16 atoms, 288 k-points, spin-polarised): from 92 s (2 steps) to 3.1 min (4 steps) on 16 vCPUs (AMD EPYC), summing to 23 min."]}}